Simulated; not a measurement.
{"formula": "Tl2Ag2Se3S", "space_group": "C2", "property": "relaxed structure and formation energy", "method": {"name": "r²SCAN+rVV10", "program": "dft"}, "notes": ["A learned potential took the relaxation's first steps, and DFT finished it. No distortion of lower symmetry was looked for, except any that an order of spins or orbitals brings, so the crystal may be unstable against one.", "The values with spin–orbit coupling rest on a further run, with no atom moved. All the others leave it out.", "The hull is built from a list of measured and predicted phases of these elements, in the same method. Most of those were relaxed by a learned potential and then loosely by DFT, which in a few left the potential's cell as it was.", "In our tests the cohesive energies of 22 transition metals missed by 0.4 eV per atom on average, and a compound carries its elements' errors in proportion.", "Without spin–orbit coupling, which lowers free atoms of Tl, Pb, Bi and Po, the cohesive energy is too high.", "A label such as Se1 counts that element's sites, in the structure's order.", "The formation energy is relative to hcp Tl, fcc Ag, trigonal Se and orthorhombic S₈.", "Our list of phases has no other structure of this formula, so none was compared.", "r²SCAN+rVV10 puts Cu's and Ag's filled d levels too high, so such a compound's gap is typically 0.6 to 1.1 eV too narrow, and can close."], "caution": "Some of these results are doubtful; see the notes after them.", "values": {"formation_energy_eV_per_atom": -0.212, "energy_above_hull_meV_per_atom": 29, "cohesive_energy_eV_per_atom": 2.99, "band_gap_eV": 0.0, "states_at_fermi_level_per_eV_per_atom": 0.006, "unenhanced_sommerfeld_coefficient_mJ_per_K2_per_mol_of_atoms": 0.013, "density_g_per_cm3": 6.72, "volume_Å3_per_atom": 27.61, "magnetic_order": "none", "formation_energy_with_spin_orbit_eV_per_atom": -0.205, "band_gap_with_spin_orbit_eV": 0.0, "states_at_fermi_level_with_spin_orbit_per_eV_per_atom": 0.004, "dimensions_of_bonding": 3, "is_polar": true, "nearest_neighbours_Å": {"Ag–S": 2.48, "Tl–S": 2.59, "Ag–Se": 2.6}, "neighbours": {"Tl": "1 S at 2.59 Å and 3 Se (2 at 2.67 and 1 at 2.68 Å) [TlSSe₃ tetrahedron, angles 106 to 112°]", "Ag": "1 S at 2.48 Å and 3 Se (1 at 2.60, 1 at 2.65 and 1 at 2.70 Å) [AgSSe₃ tetrahedron, angles 100 to 124°]", "Se1": "2 Ag at 2.65 Å and 2 Tl at 2.67 Å", "Se2": "2 Ag at 2.60 and 2.70 Å and 2 Tl at 2.67 and 2.68 Å", "S": "2 Ag at 2.48 Å and 2 Tl at 2.59 Å"}, "shortest_distances_of_other_pairs_Å": {"Ag–Ag": 3.71}, "lowest_mixture_of_other_formulas": [{"formula": "TlAgSe", "space_group": "Pnma", "share_of_atoms": 0.375, "formation_energy_eV_per_atom": -0.304, "structure_is_from": "the Materials Project"}, {"formula": "TlSe", "space_group": "I4/mcm", "share_of_atoms": 0.25, "formation_energy_eV_per_atom": -0.371, "structure_is_from": "the Materials Project"}, {"formula": "AgS2", "space_group": "Pa-3", "share_of_atoms": 0.188, "formation_energy_eV_per_atom": -0.093, "structure_is_by_analogy": true}, {"formula": "AgSe2", "space_group": "Pa-3", "share_of_atoms": 0.188, "formation_energy_eV_per_atom": -0.088, "structure_is_by_analogy": true}], "energy_above_that_mixture_meV_per_atom": 29}, "structure": {"cell": {"a": 13.39, "b": 6.126, "c": 6.019, "beta": 116.51}, "sites": [["Tl", "4c", 0.1262, 0, 0.3696], ["Ag", "4c", 0.115, 0.5022, 0.8202], ["Se", "2a", 0, 0.7318, 0], ["Se", "4c", 0.256, 0.7673, 0.7724], ["S", "2b", 0, 0.2339, 0.5]], "relaxed_in": "r²SCAN+rVV10", "before_relaxation": {"source": "a calculated one from the Open Quantum Materials Database", "space_group": "C2", "cell": {"a": 13.638, "b": 6.205, "c": 6.185, "beta": 116.42}, "sites": [["Tl", "4c", 0.1245, 0, 0.3784], ["Ag", "4c", 0.1188, 0.4842, 0.8576], ["Se", "2a", 0, 0.7383, 0], ["Se", "4c", 0.2498, 0.748, 0.7639], ["S", "2b", 0, 0.2472, 0.5]]}}, "notes_on_the_results": {"notes": ["The states at the Fermi level are averaged over about 0.1 eV. The mesh of k-points doesn't resolve so few, so they and the Sommerfeld coefficient are only rough.", "Through its 3 Se and 1 S, Tl shares corners with 4 Tl (Tl–Se/S–Tl 104 to 113°) and 8 Ag. Through its 3 Se and 1 S, Ag shares corners with 8 Tl and 4 Ag (Ag–S/Se–Ag 97 to 116°).", "No lower state came from starting with parallel spins.", "Any gap is under 0.05 eV, as the valence and conduction bands touch or nearly do. They are at most 0.01 eV apart.", "With spin–orbit coupling any gap is at most 0.04 eV."], "on_the_method": {"known_error": "On compounds with a large volume per atom in our tests, it missed measured formation enthalpies by 0.06 eV per atom and volumes by 1.7% on average. Its competing phases and elements may have used any of our builds. Put on one zero, their energies agreed within 0.13 meV per atom in nine of ten, but about one magnetic run in fifty ended in another state."}}, "run_times": {"relaxation_and_ground_state": ["The learned potential PET-MAD, first guess at the structure, which DFT may not use (8 atoms): 14 s on 4 vCPUs (AMD EPYC).", "r²SCAN+rVV10 single point, 2 runs (8 atoms): 26 s (48 k-points, spin-polarised) and 39 s (147 k-points, light settings) on 4 vCPUs (Intel Xeon).", "r²SCAN+rVV10 single point, 3 runs (8 atoms): from 12 s to 17 s (both of those: 147 k-points, spin-polarised, light settings) on 16 vCPUs (Intel Xeon), summing to 44 s.", "r²SCAN+rVV10 relaxation (8 atoms, 200 k-points, 7 steps): 29 s on 16 vCPUs (Intel Xeon).", "r²SCAN+rVV10 single point with band energies, 4 runs (8 atoms, 200 k-points): from 12 s (bands at 11 k-points) to 43 s (bands at 297 k-points) on 16 vCPUs (Intel Xeon), summing to 91 s.", "r²SCAN+rVV10 single point with density of states (8 atoms, 100 k-points, 800-point k-mesh for the density of states): 45 s on 16 vCPUs (Intel Xeon).", "r²SCAN+rVV10+SOC single point with density of states (8 atoms, 100 k-points, 800-point k-mesh for the density of states): 3.3 min on 16 vCPUs (Intel Xeon).", "r²SCAN+rVV10+SOC single point with band energies (8 atoms, 100 k-points, bands at 12 k-points): 46 s on 16 vCPUs (Intel Xeon).", "Together these used 2.1 vCPU-hours."]}}